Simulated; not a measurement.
{"formula": "Sr2PtIrO6", "space_group": "C2/m", "property": "core-level shift in X-ray photoemission", "of": {"line": "O 1s", "reference": "IrO₂, in space group 136"}, "method": {"name": "r²SCAN without spin–orbit coupling, with a core electron taken out of one atom in a supercell of 60 atoms, and the valence electrons relaxed (ΔSCF). Our own script subtracts the reference crystal's result", "program": "VASP 6.6.1, with our DFT code and pydefect 0.10.1 for a charged supercell's images", "known_error": "Our only tests on magnets were ten lines of Fe, Co, Ni, NiO, Co₃Sn₂S₂, CuBi₂O₄ and VN (to which r²SCAN gives moments), of which divalent Cu's lay 1.5 eV below the measured one, and the others from 0.7 below to 0.4 above, while in ionic oxides without moments most lines were about 1 eV too high."}, "notes": ["The hole leaves the supercell charged. The screening part includes a correction of +0.08 eV for its periodic images, with the electrons' permittivity of 9.7 to 47.1 that our DFT code gives in PBEsol+U.", "Counted from the valence band's top, as the known error's measurements of such crystals are too, a shift tells as much of that top as of the atom's charge. Counted from the Fermi level, as most spectra are, the line would lie higher by up to that top's real distance from the conduction band. The top is r²SCAN's, whose error differs between kinds of state, so a small shift between two crystals with unlike tops may be the functional's.", "The sites of O are numbered as the structure lists them, and a value without a site is the mean over its atoms.", "A positive shift is a higher binding energy than the reference's. The initial-state part is from the level's depth in the ground state, and the screening part is positive where the hole is screened less well than in the reference. Satellites, vibrations and surfaces are left out.", "The level's depth is from the crystal's own cell, and the screening part from two runs of the supercell with the same settings, with the hole and without. There the hole's atom is a species of its own, and the others may have softer PAW files.", "The reference was calculated at its measured structure.", "The remaining notes are on the crystal's structure and ground state.", "The ground state's two gaps alone don't show whether spin–orbit coupling has inverted the bands.", "With spin–orbit coupling a gap in r²SCAN is usually too narrow, unless the bands are inverted, so it needn't be nearer the real one than the gap without.", "The magnetic orders were compared without spin–orbit coupling, which is strong on Ir, and can change which is lowest.", "r²SCAN can choose the wrong magnetic order, or give one to a crystal that really has none."], "caution": "The crystal's structure or ground state is in some doubt; see the notes after the results.", "values": {"binding_energy_from_the_valence_band_top_eV": 528.71, "binding_energy_shift_eV": -1.29, "initial_state_part_eV": -1.48, "screening_part_eV": 0.19, "binding_energy_from_the_valence_band_top_by_site_eV": {"O1": 528.2, "O2": 528.97}, "binding_energy_shift_by_site_eV": {"O1": -1.8, "O2": -1.03}, "initial_state_part_by_site_eV": {"O1": -1.73, "O2": -1.35}, "screening_part_by_site_eV": {"O1": -0.07, "O2": 0.32}, "counted_from": "the valence band's top", "reference_counted_from": "the Fermi level"}, "structure": {"cell": {"a": 10.709, "b": 5.384, "c": 4.956, "beta": 108.01}, "sites": [["Sr", "4i", 0.2282, 0, 0.713], ["Pt", "2a", 0, 0, 0], ["Ir", "2d", 0, 0.5, 0.5], ["O", "4i", 0.3302, 0, 0.2305], ["O", "8j", 0.0747, 0.2473, 0.3046]], "relaxed_in": "r²SCAN", "starting_structure": "a calculated one from the Alexandria database"}, "ground_state": {"method": "r²SCAN", "program": "our DFT code", "energy_above_hull_meV_per_atom": 35, "magnetic_order": "antiferromagnetic"}, "notes_on_the_results": {"notes": ["The spins were started in the crystal's antiferromagnetic order. The reference, IrO₂, is calculated with no moments allowed, so any shift includes what the moments themselves do. The calculated moment on O, if it is real, would split the line into a multiplet. That is left out, since the level is averaged over both spins, so a spectrum's tallest peak may lie elsewhere.", "The remaining notes are on the crystal's structure and ground state.", "Without a U, the gap in r²SCAN of a compound with moments on an open d shell can be several times too narrow."]}, "run_times": {"this_property": ["Our DFT code, PBEsol+U DFPT permittivity and Born charges with their ground state (20 atoms, 120 k-points, 676-point k-mesh for the density and further k-points of its own for the field's response, spin-polarised): 8.1 min on 32 vCPUs (Intel Xeon).", "pydefect, image-charge correction: 2 s on 4 vCPUs (AMD EPYC).", "Its runs, timed or not, include those on its reference."]}}